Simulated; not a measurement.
{"formula": "Ga2O3", "space_group": "R-3c", "property": "a dopant's or impurity's charge states, levels and formation energy", "of": {"defect": "interstitial Ti"}, "series": ["Guests between the atoms in Ga2O3 (R-3c)", "Ti between the atoms in different crystals"], "results": {"r²SCAN": {"method": {"name": "r²SCAN supercell at one k-point, searched from several starting structures in PBEsol, corrected for its size, and set against HSE06's band edges, with the energies of the states that are stable or nearly so from a larger supercell of 190 atoms", "program": "VASP 6.6.1 for the supercells and the alignment of the band edges, and our DFT code for the host's permittivities, gap in HSE06 and competing phases, with our own scripts for the search, the relaxations and the size correction", "known_error": "As it's run here, against 10 measured levels of interstitials (all in Si or Ge), this method was 0.08 eV off on average, or 7% of the gap (18% at worst), where guessing mid-gap is 27% off. Any that it didn't find in the gap (2) count as at its edge. That passed our mark. The tests of the method as it's run here weren't blind: the calculation, and our rules for which values count, were refined after results on those cases had been seen, though nothing was fitted to them. Formation energies were checked only for 8 interstitial 3d metals in Si, and were 0.43 eV (16%) from measured ones on average, and mostly too low.", "formation_energies": "They are VASP's, all lowered by 0.39 eV, which is our DFT code's difference from it on single points at a charge of +4, each with its own elements. That is because VASP's PAW files here are lighter. At a charge of +2 the shifted energy still lies about 0.12 eV below our DFT code's. The codes' difference can change with the guest's valence and bonds, so at another charge most of that shift may not apply."}, "values": {"host_band_gap_in_HSE06_eV": 4.64, "stable_charges": [4, 3, 2, 1, 0], "further_charges_may_be_stable": true, "transition_levels": [{"charges": "+4/+3", "above_valence_band_eV": 3.56, "below_conduction_band_eV": 1.08}, {"charges": "+3/+2", "above_valence_band_eV": 3.58, "below_conduction_band_eV": 1.05}, {"charges": "+2/+1", "rests_on": "a hydrogen-like model with r²SCAN's band mass", "above_valence_band_eV": 4.57, "below_conduction_band_eV": 0.07, "kind": "shallow donor"}, {"charges": "+1/0", "rests_on": "a hydrogen-like model with r²SCAN's band mass", "above_valence_band_eV": 4.62, "below_conduction_band_eV": 0.02, "kind": "shallow donor"}], "formation_energy_with_fermi_level_at_valence_band_top_eV": {"+4": -9.35, "+3": -5.79, "+2": -2.21, "+1": 2.36, "0": 6.98}, "formation_energy_with_fermi_level_in_mid_gap_eV": -0.07, "growth_for_these_energies": {"favours_the_defect": "most", "chemical_potentials_from_elements_at_0_K_eV": {"Ti": -3.44}, "in_equilibrium_with": ["solid GaO from our own calculations", "solid Ga₄TiO₈ from the Materials Project"]}, "unpaired_electrons": {"+4": 0, "+3": 1, "+2": 0}, "capture_of_a_carrier": {"charge_before": 3, "captures": "hole", "zero_phonon_line_eV": 3.56, "relaxation_energy_eV": 2.01, "mean_phonon_energy_meV": null, "huang_rhys_factor": null, "classical_barrier_to_nonradiative_capture_eV": null, "emission_peak_if_radiative_eV": 1.55, "emission_width_at_300_K_eV": null}}, "bader_charges": {"method": "Bader's partition of r²SCAN's density in our DFT code, on VASP's structures and spins, in units of e. They are usually much smaller than formal charges.", "by_the_cell's_charge": {"+4": {"guest": 2.36, "nearest_neighbours": [{"element": "O", "count": 5, "mean_charge": -1.28, "in_the_perfect_crystal": -1.34}]}, "+3": {"guest": 1.96, "nearest_neighbours": [{"element": "Ga", "count": 2, "mean_charge": 1.95, "in_the_perfect_crystal": 2.01}, {"element": "O", "count": 6, "mean_charge": -1.33, "in_the_perfect_crystal": -1.34}]}, "+2": {"guest": 1.82, "nearest_neighbours": [{"element": "Ga", "count": 1, "mean_charge": 1.48, "in_the_perfect_crystal": 2.01}, {"element": "O", "count": 6, "mean_charge": -1.33, "in_the_perfect_crystal": -1.34}]}}}, "second_code": {"method": "Our DFT code repeated the stable states in r²SCAN as single points on VASP's structures and spins, with its own PAW files and its own energies of the elements. It then searched each for a lower electronic state, with the spin free and the atoms held. The structures, the band edges, any change in a larger supercell and any hydrogen-like estimate are taken from the first calculation, so those aren't checked.", "levels_above_valence_band": {"(+4/+3)": {"VASP_eV": 3.56, "dft_eV": 3.62, "difference_as_percent_of_the_gap": 1.3}, "(+3/+2)": {"VASP_eV": 3.58, "dft_eV": 3.64, "difference_as_percent_of_the_gap": 1.3}}, "formation_energy_from_the_elements_in_mid_gap": {"dft_eV": -3.51, "difference_as_percent": -12.3}, "search_by_charge": {"+4": "It found no state more than 0.05 eV lower.", "+3": "It found no state more than 0.05 eV lower.", "+2": "It found no state more than 0.05 eV lower."}}, "g0w0": {"method": "Our DFT code ran G₀W₀ from r²SCAN, without spin–orbit coupling, on the host's own cell, with a k-mesh of 3×3×3, and on the defect's closed shells, with the supercell's 80 sites and one k-point. A closed shell's quasiparticle gives the level with the atoms held, and our own code corrects that for the cell's size, taking its charge as a point. VASP's energy of the relaxation that follows is added where an electron leaves, and subtracted where one arrives. A level that takes several electrons at once is the mean of its steps. These levels weren't converged in the cell's size or checked against measurements, and a d or f level can depend strongly on the functional from which G₀W₀ starts.", "host's_gap_eV": 5.32, "levels": {"(+4/+3)": {"r²SCAN's_level_as_percent_of_HSE06's_gap": 77, "G₀W₀'s_level_above_its_valence_band_eV": 3.58, "as_percent_of_its_gap": 67, "steps": [{"from_charge": 4, "to_charge": 3, "G₀W₀'s_level_with_the_atoms_held_eV": 4.35, "r²SCAN's_relaxation_energy_in_the_first_supercell_eV": 0.99, "change_in_a_larger_supercell_eV": 0.23, "doubt": "The guest has a host atom's site at a charge of +4 but not at +3, so this relaxation energy includes that rearrangement."}]}, "(+3/+2)": {"r²SCAN's_level_as_percent_of_HSE06's_gap": 77, "G₀W₀'s_level_above_its_valence_band_eV": 3.99, "as_percent_of_its_gap": 75, "steps": [{"from_charge": 2, "to_charge": 3, "G₀W₀'s_level_with_the_atoms_held_eV": 2.81, "r²SCAN's_relaxation_energy_in_the_first_supercell_eV": 1.35, "change_in_a_larger_supercell_eV": -0.17}]}}}}, "HSE06": {"method": {"name": "HSE06 supercell at one k-point, with the atoms relaxed from where r²SCAN left them after a search in PBEsol, and corrected for its size, with r²SCAN's changes of energy in a larger supercell of 190 atoms", "program": "Our DFT code, after the semilocal runs in VASP 6.6.1, with our own scripts for the search, the relaxations and the size correction", "known_error": "As it's run here, against 9 measured levels of interstitials (all in Si or Ge), this method was 0.13 eV off on average, or 12% of the gap (28% at worst), where guessing mid-gap is 26% off. Any that it didn't find in the gap (2) count as at its edge. That missed our pass mark, since it lacked over a fifth of the levels. It gave no value for 1 more. The tests of the method as it's run here weren't blind: the calculation, and our rules for which values count, were refined after results on those cases had been seen, though nothing was fitted to them."}, "values": {"host_band_gap_eV": 4.64, "stable_charges": [4, 3, 2, 1, 0], "further_charges_may_be_stable": true, "transition_levels": [{"charges": "+4/+3", "above_valence_band_eV": 3.48, "below_conduction_band_eV": 1.15}, {"charges": "+3/+2", "above_valence_band_eV": 3.67, "below_conduction_band_eV": 0.97}, {"charges": "+2/+1", "rests_on": "a hydrogen-like model with r²SCAN's band mass", "above_valence_band_eV": 4.57, "below_conduction_band_eV": 0.07, "kind": "shallow donor"}, {"charges": "+1/0", "rests_on": "a hydrogen-like model with r²SCAN's band mass", "above_valence_band_eV": 4.62, "below_conduction_band_eV": 0.02, "kind": "shallow donor"}], "capture_of_a_carrier": {"charge_before": 3, "captures": "hole", "zero_phonon_line_eV": 3.48, "relaxation_energy_eV": 2.21, "mean_phonon_energy_meV": null, "huang_rhys_factor": null, "classical_barrier_to_nonradiative_capture_eV": null, "emission_peak_if_radiative_eV": 1.28, "emission_width_at_300_K_eV": null}}}, "DD-RSH-CAM": {"method": {"name": "DD-RSH-CAM supercell at one k-point, with the atoms relaxed from where r²SCAN left them after a search in PBEsol, and corrected for its size, with r²SCAN's changes of energy in a larger supercell of 190 atoms", "program": "Our DFT code, after the semilocal runs in VASP 6.6.1, with our own scripts for the search, the relaxations and the size correction", "known_error": "As it's run here, against 9 measured levels of interstitials (all in Si or Ge), this method was 0.23 eV off on average, or 20% of the gap (54% at worst), and mostly too high, where guessing mid-gap is 26% off. Any that it didn't find in the gap (2) count as at its edge. That missed our pass mark, since it lacked over a fifth of the levels. It gave no value for 1 more. The tests of the method as it's run here weren't blind: the calculation, and our rules for which values count, were refined after results on those cases had been seen, though nothing was fitted to them."}, "values": {"host_band_gap_eV": 5.89, "stable_charges": [4, 3, 2, 1, 0], "further_charges_may_be_stable": true, "transition_levels": [{"charges": "+4/+3", "above_valence_band_eV": 4.18, "below_conduction_band_eV": 1.72}, {"charges": "+3/+2", "above_valence_band_eV": 4.83, "below_conduction_band_eV": 1.06}, {"charges": "+2/+1", "above_valence_band_eV": 5.62, "below_conduction_band_eV": 0.28}, {"charges": "+1/0", "above_valence_band_eV": null, "below_conduction_band_eV": null}], "capture_of_a_carrier": {"charge_before": 3, "captures": "hole", "zero_phonon_line_eV": 4.18, "relaxation_energy_eV": 2.29, "mean_phonon_energy_meV": null, "huang_rhys_factor": null, "classical_barrier_to_nonradiative_capture_eV": null, "emission_peak_if_radiative_eV": 1.89, "emission_width_at_300_K_eV": null}}}}, "formation_energy_from_the_elements_in_mid_gap": {"about": "The guest comes from its element at 0 K, and any atom that it replaces returns to its own, so no compound limits their chemical potentials. The Fermi level is in the middle of HSE06's gap, and each method has its own lowest charge there. The elements have r²SCAN's structures and magnetic orders in each method, but for weak moments and moves worth under 0.05 eV, and any change that r²SCAN found in a larger supercell is added in each. Unless it's noted otherwise, the r²SCAN and rev-vdW-DF2 values are VASP's, shifted by our DFT code's difference from it on single points in r²SCAN. The HSE06 value comes from the same code and supercells as its levels, with no dispersion forces. The rev-vdW-DF2 value comes from single points in VASP on r²SCAN's structures and spins, at each charge within 0.5 eV of the lowest in r²SCAN. HSE06's and rev-vdW-DF2's formation energies haven't been checked against measurements. HSE06's value rests on elemental Ti, and a hybrid is poorly suited to a metal with partly filled d bands. The shift of VASP's values is 0.39 eV downwards.", "r²SCAN": {"program": "VASP, shifted towards our DFT code", "charge": 4, "energy_eV": -3.51}, "HSE06": {"program": "our DFT code", "charge": 4, "energy_eV": -3.64, "by_charge_with_fermi_level_at_valence_band_top_eV": {"+4": -12.92, "+3": -9.43, "+2": -5.76}}, "rev-vdW-DF2": {"program": "VASP, shifted towards our DFT code", "charge": 4, "energy_eV": -3.22}, "agreement": {"on_the_sign": "they agree", "spread_eV": 0.42, "spread_as_percent_of_the_mean_size": 12}}, "explaining_quantities": {"about": "These are for the first supercell, and the charges that came out stable, except those whose energy is only an estimate. Each functional relaxes from the last one's structure, and stops once it's predicted to gain under 8 meV more (16 in r²SCAN, after its first step), so distances may be a few hundredths of an Å off its own minimum, or still the last one's. One k-point can split bonds that should be equal, by as much as 6% for a soft centre in a narrow gap, and so a splitting of that size doesn't show a real distortion. A guest's move off its site may be false too. Orbitals are Kohn–Sham ones at the supercell's one k-point, which misses the band edges, and count from that functional's own valence-band top with no correction for the cell's charge, so they aren't transition levels. The nearest atoms needn't all be bonded.", "host_band_edges_on_r²SCAN's_structure_with_the_mean_potentials_aligned": {"r²SCAN": {"valence_band_top_eV": 0.0, "conduction_band_bottom_eV": 3.54}, "HSE06": {"valence_band_top_eV": -0.8, "conduction_band_bottom_eV": 3.83}}, "host_static_permittivity_in_r²SCAN_principal_values": [12.3, 12.3, 18.1], "r²SCAN": {"moments_and_shares": "within VASP's atomic spheres", "by_charge": {"+4": {"nearest_atoms_Å": {"O": [1.82, 1.89, 1.96, 1.99, 2.05, 2.24]}, "largest_move_of_a_host_atom_Å": 2.91, "the_cell's_moment_μB": 0, "highest_filled_orbital": {"eV": -0.2, "percent_on_the_guest": 0}, "lowest_empty_orbital": {"eV": 3.5, "percent_on_the_guest": 86}}, "+3": {"nearest_atoms_Å": {"O": [2.01, 2.01, 2.01, 2.01, 2.01, 2.01], "Ga": [2.4, 2.41]}, "largest_move_of_a_host_atom_Å": 0.46, "the_cell's_moment_μB": 1, "moment_on_the_guest_μB": 0.76, "highest_filled_orbital": {"eV": 2.68, "percent_on_the_guest": 71}, "lowest_empty_orbital": {"eV": 4.02, "percent_on_the_guest": 87}}, "+2": {"nearest_atoms_Å": {"O": [2.01, 2.01, 2.01, 2.1, 2.1, 2.1], "Ga": [2.27, 2.49]}, "largest_move_of_a_host_atom_Å": 0.55, "the_cell's_moment_μB": 0, "highest_filled_orbital": {"eV": 2.92, "percent_on_the_guest": 50}, "lowest_empty_orbital": {"eV": 4.46, "percent_on_the_guest": 83}}}}, "HSE06": {"moments_and_shares": "Hirshfeld's and Voronoi's, in our DFT code", "by_charge": {"+4": {"nearest_atoms_Å": {"O": [1.8, 1.87, 1.95, 1.98, 2.04, 2.23]}, "largest_move_of_a_host_atom_Å": 2.91, "the_cell's_moment_μB": 0, "highest_filled_orbital": {"eV": -0.2, "percent_on_the_guest": 0}, "lowest_empty_orbital": {"eV": 5.09, "percent_on_the_guest": 74}}, "+3": {"nearest_atoms_Å": {"O": [2.0, 2.0, 2.0, 2.0, 2.0, 2.0], "Ga": [2.41, 2.41]}, "largest_move_of_a_host_atom_Å": 0.46, "the_cell's_moment_μB": 1, "moment_on_the_guest_μB": 0.72, "highest_filled_orbital": {"eV": 2.5, "percent_on_the_guest": 64}, "lowest_empty_orbital": {"eV": 5.56, "percent_on_the_guest": 10}}, "+2": {"nearest_atoms_Å": {"O": [2.0, 2.0, 2.0, 2.09, 2.09, 2.1], "Ga": [2.27, 2.49]}, "largest_move_of_a_host_atom_Å": 0.56, "the_cell's_moment_μB": 0, "highest_filled_orbital": {"eV": 3.22, "percent_on_the_guest": 45}, "lowest_empty_orbital": {"eV": 5.82, "percent_on_the_guest": 4}}}}, "DD-RSH-CAM": {"moments_and_shares": "Hirshfeld's and Voronoi's, in our DFT code", "by_charge": {"+4": {"nearest_atoms_Å": {"O": [1.81, 1.87, 1.95, 1.97, 2.03, 2.22]}, "largest_move_of_a_host_atom_Å": 2.91, "the_cell's_moment_μB": 0, "highest_filled_orbital": {"eV": -0.22, "percent_on_the_guest": 0}, "lowest_empty_orbital": {"eV": 6.73, "percent_on_the_guest": 72}}, "+3": {"nearest_atoms_Å": {"O": [1.99, 1.99, 1.99, 1.99, 1.99, 1.99], "Ga": [2.41, 2.41]}, "largest_move_of_a_host_atom_Å": 0.46, "the_cell's_moment_μB": 1, "moment_on_the_guest_μB": 0.76, "highest_filled_orbital": {"eV": 2.23, "percent_on_the_guest": 65}, "lowest_empty_orbital": {"eV": 6.94, "percent_on_the_guest": 4}}, "+2": {"nearest_atoms_Å": {"O": [2.01, 2.01, 2.01, 2.09, 2.09, 2.1], "Ga": [2.27, 2.49]}, "largest_move_of_a_host_atom_Å": 0.55, "the_cell's_moment_μB": 0, "highest_filled_orbital": {"eV": 3.45, "percent_on_the_guest": 47}, "lowest_empty_orbital": {"eV": 7.13, "percent_on_the_guest": 3}}, "+1": {"nearest_atoms_Å": {"O": [2.06, 2.07, 2.08, 2.13, 2.14, 2.15], "Ga": [2.28, 2.53]}, "largest_move_of_a_host_atom_Å": 0.58, "the_cell's_moment_μB": 1, "moment_on_the_guest_μB": 0.93, "highest_filled_orbital": {"eV": 4.31, "percent_on_the_guest": 26}, "lowest_empty_orbital": {"eV": 7.21, "percent_on_the_guest": 3}}}}}, "structure": {"host": {"relaxed_in": "r²SCAN", "relaxed_by": "our DFT code", "cell": {"a": 4.986, "c": 13.444}, "sites": [["Ga", "12c", 0, 0, 0.1446], ["O", "18e", 0.3036, 0, 0.25]], "starting_structure": "a measured one from the Crystallography Open Database"}, "defect_in_r²SCAN": {"supercell_vectors_Å": [[-4.986, -8.635, 0.0], [-9.971, 0.0, 0.0], [-4.986, -2.878, -8.962]], "the_16_nearest_atoms_from_the_guest_by_charge_Å": {"+4": [["O", -0.77, 1.43, 0.82], ["O", 1.7, -0.24, 0.78], ["O", -0.8, -1.59, 0.82], ["O", 0.75, 1.19, -1.42], ["O", -1.48, -0.14, -1.41], ["O", 0.78, -1.55, -1.42], ["Ga", 0.0, -0.1, -2.91], ["Ga", 0.03, 2.84, -0.63], ["Ga", 0.02, -2.99, -0.3], ["Ga", -2.58, -1.52, -0.64], ["Ga", 2.58, -1.53, -0.65], ["O", 1.48, 2.75, 0.81], ["Ga", 2.5, 1.36, 1.64], ["Ga", -2.52, 1.34, 1.65], ["O", -3.22, -0.25, 0.81], ["O", 1.62, -2.93, 0.82]], "+3": [["O", 0.78, -1.46, 1.13], ["O", -0.78, 1.46, -1.13], ["O", 0.88, 1.41, 1.13], ["O", -1.66, 0.06, 1.13], ["O", -0.88, -1.41, -1.13], ["O", 1.66, -0.06, -1.13], ["Ga", 0.0, 0.0, 2.4], ["Ga", 0.0, 0.0, -2.41], ["Ga", 2.58, -1.48, 0.32], ["Ga", -2.58, 1.48, -0.32], ["Ga", 2.58, 1.49, -0.32], ["Ga", 0.0, -2.98, -0.32], ["Ga", 0.0, 2.98, 0.32], ["Ga", -2.58, -1.49, 0.32], ["O", -1.48, -2.86, 1.1], ["O", 3.21, 0.15, 1.1]], "+2": [["O", 1.02, 1.54, 0.8], ["O", 0.83, -1.65, 0.8], ["O", -1.84, 0.12, 0.8], ["O", -0.76, 1.47, -1.29], ["O", -0.9, -1.39, -1.29], ["O", 1.66, -0.08, -1.29], ["Ga", 0.0, -0.01, 2.27], ["Ga", 0.0, 0.0, -2.49], ["Ga", -2.58, -1.5, 0.08], ["Ga", -0.01, 2.99, 0.08], ["Ga", 2.59, -1.48, 0.08], ["Ga", 2.54, 1.51, -0.54], ["Ga", -2.58, 1.44, -0.54], ["Ga", 0.05, -2.96, -0.54], ["O", -1.49, -2.86, 0.9], ["O", -1.73, 2.73, 0.9]]}}}, "notes": {"on all the methods": ["Charges from +4 to 0 were calculated, in a supercell of 80 atoms whose images lie 10.0 Å apart. There, at one mean-value k-point, away from Γ, VASP relaxed 66 defect structures with PBEsol, and then, with r²SCAN, the best at each charge that the defect held. A relaxation stops, often at its first step in the second functional, once it is predicted to gain under 4 meV more in the first or 8 meV in the second (16 after its first step), and that gain is counted. One that runs out of steps may have up to 50 meV left. The size correction (after Kumagai and Oba) uses a static permittivity of 12.3 to 18.1 by axis. Of the structures in PBEsol, 40 began from random places, at charges of +4, +3, +2 and +1. Where PBEsol left other forms near the best there, the lowest few were relaxed in r²SCAN too. Last, four in PBEsol began from the best structure of a nearby charge. That stage, with its finds carried to nearby charges, lowered the first supercell's own state by 0.14 eV at +4. Since the first supercell's size can decide between close structures, two more of them, at a charge of +3, were relaxed in r²SCAN in a larger one too. No clearly lower state came of that.", "Only its likeliest places and some random ones were calculated, so a lower one may have been missed.", "A guest that takes a host atom's site, and leaves that atom between the others, can count as this defect too, but the search often misses such forms. The values aren't compared with those of the two as separate defects, which may cost less.", "At a charge of +4 it has in effect taken one Ga's site in the first supercell, so the atom without a site is the host's.", "Only the nearest neighbours are listed, so longer bonds may be left out.", "Every value leaves out spin–orbit coupling, which in r²SCAN hardly changes the host's gap.", "The host was relaxed with its symmetry kept. On a coarser k-mesh that both codes took, VASP's gap with the supercell's PAW files differs from our DFT code's in HSE06 by −0.019 eV (−0.4%), and in DD-RSH-CAM by −0.041 eV (−0.7%). The conduction-band bottom is set by our DFT code's gap, so depths below it from VASP's cells would change by as much against VASP's own.", "DD-RSH-CAM's share of exact exchange comes from the electronic permittivity in r²SCAN, and wasn't made self-consistent. Fitted to the screening in the random-phase approximation on r²SCAN's bands, its inverse range is 1.53 Å⁻¹.", "The search can still miss a lower structure. In 91 settled defects of a random sample, twelve further random starting structures at each charge that they held lowered the least energy at some Fermi level by over 0.1 eV in 11, in r²SCAN's first supercell. The median of those falls was 0.4 eV (17% of the gap), and the largest 1.9 eV. Counting unstable charges too, 27 of 424 states fell by over 0.1 eV. This record's values include no such further random structures.", "At a charge of +4, the stage with random starts replaced the search's earlier state, for a gain of under 0.5 eV. That earlier state didn't go on to any larger supercell or hybrid, where it could be the lower. ", "To scale any error here, 0.1 eV is 2.2% of this crystal's gap in HSE06. The tests and other runs of ours that the methods' notes cite mostly used earlier builds of the programs."], "on r²SCAN": ["Aligned by the mean electrostatic potential, HSE06's valence-band top lies 0.80 eV below r²SCAN's, and its conduction-band bottom 0.29 eV above r²SCAN's, whose gap is 3.54 eV with the supercell's settings. Unless it is said below, a deep level stays put while those edges move, so its depth changes by that edge's shift.", "With r²SCAN, VASP also relaxed the states that are stable or nearly so in a larger supercell, of 190 atoms whose images lie 13.3 Å apart, and corrected them likewise. That changed their energies by −0.14 eV at +4, +0.09 eV at +3 and −0.08 eV at +2. One more state was run in that cell, but at a charge of +1 in a form that isn't r²SCAN's stable one, a carrier that was held in the first cell didn't stay localised there by our test, which can be too strict, so its energy is less sure. The results include those changes, while the structures are the first cell's. Any other charge takes the change of the nearest one that was repeated. Counting from the valence-band top, the first cell alone gave (+4/+3) at 3.33 eV; (+3/+2) at 3.76 eV; (+2/+1) shallow, about 0.071 eV from the conduction-band bottom by a hydrogen-like model; (+1/0) shallow, about 0.018 eV from the conduction-band bottom by a hydrogen-like model. A still larger cell might move (+4/+3), (+3/+2) and the formation energy by up to as much again, either way.", "The level (+2/+1) is shallow: no deeper state of its electron was found by a search that began in PBEsol, and a hydrogen-like model with a calculated band mass of 0.26 free-electron masses binds it by roughly 0.071 eV. The level (+1/0) is shallow: no deeper state of its electron was found by a search that began in PBEsol, and a hydrogen-like model with a calculated band mass of 0.26 free-electron masses binds it by roughly 0.018 eV.", "At a charge of +4, it has 5 O at 1.82 to 2.05 Å, and one Ga atom has moved 2.9 Å away from it. At a charge of +3, with one unpaired electron and 79% of the atoms' spin on one Ti, it has 6 O at 2.01 Å and 2 Ga at 2.40 Å. At a charge of +2, it has 6 O at 2.01 to 2.10 Å and 1 Ga at 2.27 Å.", "From its element at 0 K, whatever else that would form, it costs 3.44 eV less.", "At a charge of +3 the defect can capture a hole from the valence-band top, which frees 3.56 eV. The atoms then rearrange, by 28.6 amu^½ Å in mass-weighted distance, and give 2.01 eV to phonons, so the emission peaks at 1.55 eV. That relaxation includes its change of +0.31 eV from the first supercell to the larger one in r²SCAN, since that cell changed the two charges' energies unequally. Of the first supercell's 1.70 eV, 0.38 eV is the correction for the cell's size, mostly for the ions' polarisation beyond it. The motion and its forces are only those within the cell. An atom moves by 1.5 Å or more, even to the nearest copy of the final structure. Any error in HSE06's gap passes into these energies. So this capture's relaxation probably includes a step from one well to another, which one pair of parabolas doesn't describe, and no phonon energy, Huang–Rhys factor, barrier or width is given. This isn't the light of a transition within Ti's own d or f shells, which wasn't calculated. The hole is taken from its band's edge, though by this method it first traps itself in this crystal, by 0.56 eV, which would lower the zero-phonon line by as much. In our tests of an earlier version of this method in GaN, emission peaks were 0.15 to 0.9 eV too low, or 4 to 26% of its gap. The guest has a host atom's site at a charge of +4 but not at +3, so the zero-phonon line and any relaxation energy include that rearrangement, which a capture may not bring about.", "Where Ti has a partly filled d or f shell, its levels are less sure, since r²SCAN misplaces such a shell. No run was made at a negative charge, since the search stops where PBEsol shows no level of the defect's own for more electrons, so such a state isn't ruled out. No search was made for a distortion that traps its electron on the host's atoms, and one so light is taken to stay free.", "O₂ is taken as no richer than at 1000 K and 1 bar, and all else is at 0 K. With the Fermi level less than 2.34 eV above the valence-band top its energy is below zero, so it would form until it had pushed the Fermi level back.", "The size correction reaches 3.0 eV in the first supercell, so the energy at a charge of +4 and +3 is less sure. The charge +3 is stable by only 0.01 eV, which is within this method's error, so it may not be stable at all. HSE06 often makes so wide a gap too narrow, by a few tenths of an eV or, in the widest, by over 2 eV, so levels may lie further from one edge or both than is given, and one just inside the true gap may be missed. The edges' error also passes into the formation energies of charged states, and of those with a shallow or localised carrier.", "The chemical potentials rest on energies at 0 K in r²SCAN, by our DFT code, of the elements, the host and any competing phases, each relaxed within its symmetry and searched for lower magnetic states in small cells. Those phases were picked from lists of known and predicted crystals by earlier calculations and learned potentials' estimates, so one may have been missed. Unmeasured cells that seem to be only the host with a little of the guest weren't counted.", "The potentials depend on a compound of which our lists have no measured structure. If it isn't really so stable, the defect would usually cost less.", "By these energies, which may misrank them, this crystal lies at least 17 meV per atom above another form of its formula. Competing phases that are at least four fifths that formula were raised by as much for that part of their atoms, or that difference would count many times over."], "on HSE06": ["Our DFT code then relaxed the perfect cell and five of the defect's structures in HSE06, on the same lattice. The perfect cell's atoms hardly moved. The valence-band top and the gap of 4.64 eV are HSE06's by our DFT code for the crystal's own cell, whose atoms were relaxed likewise, but on a k-mesh and with its symmetry kept. That hardly changed the gap.", "At each structure's end our DFT code searched for a lower electronic state, with the net spin free. The atoms were held in that search, so it can miss a state that is lower only once they have moved. For the states that count it found none more than 0.03 eV lower.", "With r²SCAN, VASP also relaxed the states that are stable or nearly so in a larger supercell, of 190 atoms whose images lie 13.3 Å apart, and corrected them likewise. That changed their energies by −0.14 eV at +4, +0.09 eV at +3 and −0.08 eV at +2. One more state was run in that cell, but at a charge of +1 in a form that isn't r²SCAN's stable one, a carrier that was held in the first cell didn't stay localised there by our test, which can be too strict, so its energy is less sure. HSE06 wasn't run in that cell, and its energies at those charges are given the same changes. A still larger cell might move a level by up to as much again, either way. Any other charge takes the change of the nearest one that was repeated.", "As the Fermi level rises through the gap, the defect's charge goes from +4 to +3, then +2, then +1, then 0. (+4/+3) lies 3.48 eV above the valence-band top and 1.15 eV below the conduction-band bottom. (+3/+2) lies 3.67 eV above the valence-band top and 0.97 eV below the conduction-band bottom. (+2/+1) is shallow: no deeper state of its electron was found, and a hydrogen-like model with a calculated band mass of 0.26 free-electron masses binds it by roughly 0.071 eV. (+1/0) is shallow: no deeper state of its electron was found, and a hydrogen-like model with a calculated band mass of 0.26 free-electron masses binds it by roughly 0.018 eV. No negative state was found to be stable in the gap.", "Counting from the valence-band top, the study from r²SCAN's energies, in the same gap, has (+4/+3) at 3.56 eV; (+3/+2) at 3.59 eV; (+2/+1) shallow, about 0.071 eV from the conduction-band bottom by a hydrogen-like model; (+1/0) shallow, about 0.018 eV from the conduction-band bottom by a hydrogen-like model.", "At a charge of +4, it has 5 O at 1.80 to 2.04 Å, and one Ga atom has moved 2.9 Å away from it. At a charge of +3, with one unpaired electron and 72% of the atoms' spin on one Ti, it has 6 O at 2.00 Å and 2 Ga at 2.41 Å. At a charge of +2, it has 6 O at 2.00 to 2.10 Å and 1 Ga at 2.27 Å.", "The defect's own relaxation in HSE06 gained 0.02 eV at +4, 0.03 eV at +3, 0.02 eV at +2, 0.07 eV at +1 and 0.05 eV at 0.", "At a charge of +3 the defect can capture a hole from the valence-band top, which frees 3.48 eV. The atoms then rearrange, by 28.7 amu^½ Å in mass-weighted distance, and give 2.21 eV to phonons, so the emission peaks at 1.28 eV. That relaxation includes its change of +0.31 eV from the first supercell to the larger one in r²SCAN, since that cell changed the two charges' energies unequally. Of the first supercell's 1.90 eV, 0.54 eV is the correction for the cell's size, mostly for the ions' polarisation beyond it. The motion and its forces are only those within the cell. An atom moves by 1.5 Å or more, even to the nearest copy of the final structure. Any error in HSE06's gap passes into these energies. So this capture's relaxation probably includes a step from one well to another, which one pair of parabolas doesn't describe, and no phonon energy, Huang–Rhys factor, barrier or width is given. This isn't the light of a transition within Ti's own d or f shells, which wasn't calculated. This hybrid's light, as it's calculated here, wasn't checked against measurement. The guest has a host atom's site at a charge of +4 but not at +3, so the zero-phonon line and any relaxation energy include that rearrangement, which a capture may not bring about.", "Where Ti has a partly filled d or f shell, its levels are less sure, since its starting structures and spins come from semilocal functionals, and a hybrid too can misplace such a shell. No run was made at a negative charge, since the search stops where PBEsol shows no level of the defect's own for more electrons, so such a state isn't ruled out. No search was made for a distortion that traps its electron on the host's atoms, and one so light is taken to stay free.", "A shallow level's depth isn't the hybrid's own, since the model takes the mass and permittivity that the study in r²SCAN used. The charge +3 is stable by only 0.09 eV, which is within this method's error, so it may not be stable at all. HSE06 often makes so wide a gap too narrow, by a few tenths of an eV or, in the widest, by over 2 eV, so levels may lie further from one edge or both than is given, and one just inside the true gap may be missed."], "on DD-RSH-CAM": ["Our DFT code then relaxed the perfect cell and five of the defect's structures in DD-RSH-CAM, on the same lattice. The perfect cell's atoms moved by up to 0.01 Å, which gained 0.00 eV, and the defect's structures were given the same moves beforehand. The valence-band top and the gap of 5.89 eV are DD-RSH-CAM's by our DFT code for the crystal's own cell, whose atoms were relaxed likewise, but on a k-mesh and with its symmetry kept. That hardly changed the gap. DD-RSH-CAM's share of exact exchange falls from 100% at short range to 25% at long range, which is the inverse of the crystal's electronic permittivity, and is half way between at 0.3 Å.", "At each structure's end our DFT code searched for a lower electronic state, with the net spin free. The atoms were held in that search, so it can miss a state that is lower only once they have moved. For the states that count it found none more than 0.03 eV lower.", "With r²SCAN, VASP also relaxed the states that are stable or nearly so in a larger supercell, of 190 atoms whose images lie 13.3 Å apart, and corrected them likewise. That changed their energies by −0.14 eV at +4, +0.09 eV at +3 and −0.08 eV at +2. One more state was run in that cell, but at a charge of +1 in a form that isn't r²SCAN's stable one, a carrier that was held in the first cell didn't stay localised there by our test, which can be too strict, so its energy is less sure. DD-RSH-CAM wasn't run in that cell, and its energies at those charges are given the same changes. A still larger cell might move a level by up to as much again, either way. Any other charge takes the change of the nearest one that was repeated.", "As the Fermi level rises through the gap, the defect's charge goes from +4 to +3, then +2, then +1, then 0. (+4/+3) lies 4.18 eV above the valence-band top and 1.72 eV below the conduction-band bottom. (+3/+2) lies 4.83 eV above the valence-band top and 1.06 eV below the conduction-band bottom. (+2/+1) lies 5.62 eV above the valence-band top and 0.28 eV below the conduction-band bottom. (+1/0) isn't settled: at a charge of 0, a further electron may well be held like the one before it, but this method can't show by how much. It isn't known whether the defect can turn negative.", "Counting from the valence-band top, the study from r²SCAN's energies, in HSE06's gap of 4.6 eV, has (+4/+3) at 3.56 eV; (+3/+2) at 3.59 eV; (+2/+1) shallow, about 0.071 eV from the conduction-band bottom by a hydrogen-like model; (+1/0) shallow, about 0.018 eV from the conduction-band bottom by a hydrogen-like model. That puts (+4/+3) 1.08 eV and (+3/+2) 1.05 eV below HSE06's conduction-band bottom.", "At a charge of +4, it has 5 O at 1.81 to 2.03 Å, and one Ga atom has moved 2.9 Å away from it. At a charge of +3, with one unpaired electron and 75% of the atoms' spin on one Ti, it has 6 O at 1.99 Å and 2 Ga at 2.41 Å. At a charge of +2, it has 6 O at 2.01 to 2.10 Å and 1 Ga at 2.27 Å. At a charge of +1, with one unpaired electron and 84% of the atoms' spin on one Ti, it has 6 O at 2.06 to 2.15 Å and 1 Ga at 2.28 Å.", "The defect's own relaxation in DD-RSH-CAM gained 0.06 eV at +4, 0.06 eV at +3, 0.04 eV at +2, 0.11 eV at +1 and 0.10 eV at 0.", "At a charge of +3 the defect can capture a hole from the valence-band top, which frees 4.18 eV. The atoms then rearrange, by 28.7 amu^½ Å in mass-weighted distance, and give 2.29 eV to phonons, so the emission peaks at 1.89 eV. That relaxation includes its change of +0.31 eV from the first supercell to the larger one in r²SCAN, since that cell changed the two charges' energies unequally. Of the first supercell's 1.98 eV, 0.51 eV is the correction for the cell's size, mostly for the ions' polarisation beyond it. The motion and its forces are only those within the cell. An atom moves by 1.5 Å or more, even to the nearest copy of the final structure. Any error in DD-RSH-CAM's gap passes into these energies. So this capture's relaxation probably includes a step from one well to another, which one pair of parabolas doesn't describe, and no phonon energy, Huang–Rhys factor, barrier or width is given. This isn't the light of a transition within Ti's own d or f shells, which wasn't calculated. This hybrid's light, as it's calculated here, wasn't checked against measurement. The guest has a host atom's site at a charge of +4 but not at +3, so the zero-phonon line and any relaxation energy include that rearrangement, which a capture may not bring about.", "Where Ti has a partly filled d or f shell, its levels are less sure, since its starting structures and spins come from semilocal functionals, and a hybrid too can misplace such a shell.", "These further numbers aren't settled. By DD-RSH-CAM's own states, at +4, +3, +2, +1 and 0, (+1/0) lies 2.45 eV inside the conduction band. A level so far inside a band says little of the defect, since one of its two states is then far from the lowest at its charge.", "In our tests on oxides of Zn, Cd or main-group metals, DD-RSH-CAM's gap was usually wider than the measured one, in nine of them by 0.7 eV on average. So this gap may be too wide, and levels may lie nearer one edge or both than is given."]}, "run_times": ["HSE06 single point, with a search for lower states, in our DFT code, 2 runs (80 to 81 atoms): 171 to 212 s each on 8 vCPUs (AMD EPYC, Intel Xeon).", "HSE06 relaxation, with a search for lower states, in our DFT code, 7 runs (80 to 81 atoms): 111 to 2,083 s each on 8 vCPUs (AMD EPYC, Intel Xeon).", "HSE06 band edges of the host in our DFT code (10 atoms): 11 s on 16 vCPUs (AMD EPYC).", "HSE06 relaxation of the host's own cell in our DFT code (10 atoms): 19 s on 8 vCPUs (AMD EPYC).", "DD-RSH-CAM single point, with a search for lower states, in our DFT code, 2 runs (80 to 81 atoms): 341 to 415 s each on 8 vCPUs (AMD EPYC, Intel Xeon).", "DD-RSH-CAM relaxation, with a search for lower states, in our DFT code, 7 runs (80 to 81 atoms): 235 to 8,323 s each on 8 vCPUs (AMD EPYC, Intel Xeon).", "DD-RSH-CAM band edges of the host in our DFT code (10 atoms): 16 s on 16 vCPUs (AMD EPYC).", "DD-RSH-CAM relaxation of the host's own cell in our DFT code (10 atoms): 51 s on 8 vCPUs (AMD EPYC).", "DD-RSH-CAM band edges of the host in our DFT code (10 atoms): 34 s on 8 vCPUs (AMD EPYC).", "HSE06 single point of a reference in our DFT code (2 atoms): 37 s on 8 vCPUs (AMD EPYC).", "r²SCAN single point, with a search for lower states, in our DFT code, 4 runs (80 to 81 atoms): 33 to 89 s each on 8 vCPUs (AMD EPYC, Intel Xeon).", "r²SCAN single point of a reference in our DFT code (2 atoms): 6 s on 8 vCPUs (AMD EPYC).", "G₀W₀ of the host in our DFT code (10 atoms): 5 s on 16 vCPUs (AMD EPYC).", "G₀W₀ of a doped supercell in our DFT code, 2 runs (81 atoms): 213 to 227 s each on 16 vCPUs (AMD EPYC)."]}